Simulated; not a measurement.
{"formula": "Bi14MoO24", "space_group": "P1", "property": "surface energy and band edges", "of": {"face": "(-1 1 1)", "terminations": ["BiO, with Bi at 0.54 Å beneath it as cut", "BiO, with BiO at 0.63 Å and O at 0.75 Å beneath it as cut"]}, "method": {"name": "r²SCAN on a slab", "program": "dft"}, "notes": ["The cut breaks 3.8 Bi–O (2.51 to 2.67 Å) bonds per nm², besides 12.1 Bi–O (2.72 to 3.03 Å) contacts, for the two new faces together.", "The slab's two sides differ, so its energy and stress are their means, and any pair of numbers is in the order of the terminations.", "The slab is bare and stoichiometric. A learned potential (PET-OMat) chose its cut.", "The values leave out spin–orbit coupling.", "The remaining notes are on the crystal's structure and ground state.", "With spin–orbit coupling a gap in r²SCAN is usually too narrow, so it needn't be nearer the real one than the gap without."], "caution": "Some of these results are doubtful; see the notes after them.", "values": {"mean_surface_energy_J_per_m2": null, "ionisation_energy_eV": null, "electron_affinity_eV": null}, "structure": {"cell": {"a": 8.767, "b": 8.793, "c": 10.585, "alpha": 65.77, "beta": 65.8, "gamma": 89.85}, "sites": [["Bi", "1a", 0, 0, 0], ["Bi", "1a", 0.0249, 0.4947, 0.6617], ["Bi", "1a", 0.1157, 0.9342, 0.3539], ["Bi", "1a", 0.1979, 0.4081, 0.9973], ["Bi", "1a", 0.25, 0.8349, 0.6611], ["Bi", "1a", 0.3368, 0.339, 0.3229], ["Bi", "1a", 0.4061, 0.8055, 0.0034], ["Bi", "1a", 0.5345, 0.7504, 0.318], ["Bi", "1a", 0.5992, 0.2128, -0.0007], ["Bi", "1a", 0.6788, 0.7156, 0.6681], ["Bi", "1a", 0.745, 0.1459, 0.3212], ["Bi", "1a", 0.8145, 0.6225, 0.9784], ["Bi", "1a", 0.9042, 0.0591, 0.6675], ["Bi", "1a", 0.942, 0.5545, 0.3175], ["Mo", "1a", 0.4839, 0.3031, 0.6315], ["O", "1a", 0.0099, 0.8743, 0.8229], ["O", "1a", 0.0727, 0.5807, 0.816], ["O", "1a", 0.0896, 0.399, 0.4183], ["O", "1a", 0.1386, 0.7688, 0.1698], ["O", "1a", 0.1646, 0.0316, 0.5088], ["O", "1a", 0.226, 0.7328, 0.5081], ["O", "1a", 0.2713, 0.209, 0.6973], ["O", "1a", 0.2882, 0.2733, 0.1709], ["O", "1a", 0.3545, 0.6484, 0.9067], ["O", "1a", 0.4717, 0.9462, 0.1619], ["O", "1a", 0.4674, 0.6065, 0.1565], ["O", "1a", 0.4873, 0.4663, 0.6887], ["O", "1a", 0.581, 0.3951, 0.4268], ["O", "1a", 0.5886, 0.9032, 0.4164], ["O", "1a", 0.5984, 0.1497, 0.7002], ["O", "1a", 0.645, 0.2733, 0.1527], ["O", "1a", 0.711, 0.8171, 0.8247], ["O", "1a", 0.769, 0.516, 0.8177], ["O", "1a", 0.7994, 0.7841, 0.1472], ["O", "1a", 0.8468, 0.1549, 0.9057], ["O", "1a", 0.8663, 0.9766, 0.5079], ["O", "1a", 0.9229, 0.6742, 0.5084], ["O", "1a", 0.9603, 0.0917, 0.1755], ["O", "1a", 0.9832, 0.4619, 0.1449]], "relaxed_in": "r²SCAN", "starting_structure": "a calculated one from the Materials Project", "slab": {"atoms": 156, "thickness_A": 20.1, "surface_cell": {"a": 10.63, "b": 12.43, "gamma": 89.4}}}, "ground_state": {"method": "r²SCAN", "program": "dft", "energy_above_hull_meV_per_atom": 0, "magnetic_order": "none"}, "notes_on_the_results": {"notes": ["As cut, the slab has an electric field inside, from a polar cut or from charge that passes between its sides, and it wasn't relaxed. Another termination of this face needn't have one. Such a field tilts a slab's levels, and makes its energy depend on its thickness. So its figures are unreliable, and none is given as a value.", "The remaining notes are on the crystal's structure and ground state.", "The ground state's band edges weren't searched for again with spin–orbit coupling, so its gap with that may be too wide.", "Without spin–orbit coupling, a wide gap in r²SCAN of an oxide of Bi is typically within about 10% of the measured edge of absorption."], "on_the_method": {"known_error": "None applies, since it gives no value."}}, "run_times": {"this_property": ["The learned potential PET-OMat, first guess at the structure, which DFT may not use (39 atoms): 19 s on 4 vCPUs (AMD EPYC).", "The learned potential PET-OMat, screening and relaxations of candidate slabs, 7 runs: from 2.2 min (at most 128 atoms, 1 face) to 11 min (at most 128 atoms, 12 faces) on 16 vCPUs, summing to 30 min.", "r²SCAN single point, 17 runs: from 23 s (39 atoms, 24 k-points) to 12 min (117 atoms, 42 k-points, cell with vacuum) on 16 vCPUs, summing to 51 min.", "r²SCAN single point, 4 runs: from 60 s (39 atoms, 20 k-points) to 6.8 min (117 atoms, 4 k-points, cell with vacuum) on 4 vCPUs (Intel Xeon), summing to 11 min.", "r²SCAN single point (117 atoms, 4 k-points, cell with vacuum): 5 s on one H100 GPU.", "r²SCAN relaxation in a fixed cell (117 atoms, 4 k-points, cell with vacuum, 10 steps): 8 s on one H100 GPU.", "r²SCAN relaxation in a fixed cell (117 atoms, 4 k-points, cell with vacuum, 10 steps): 2.5 min on 16 vCPUs (AMD EPYC).", "r²SCAN relaxation in a fixed cell, 2 runs (156 atoms, 4 k-points, cell with vacuum): 3.0 min (7 steps) and 4.0 min (8 steps) on 16 vCPUs (AMD EPYC).", "r²SCAN single point with band energies, 3 runs: from 15 s (39 atoms, 12 k-points, bands at 1 k-point) to 5.0 min (156 atoms, 4 k-points, bands at 14 k-points, cell with vacuum) on 16 vCPUs, summing to 9.8 min.", "HSE06 single point with band energies (39 atoms, 12 k-points, bands at 5 k-points): 72 s on 32 vCPUs (AMD EPYC).", "HSE06 single point, 2 runs (117 atoms, 2 k-points, cell with vacuum): 2.8 to 3.4 min each on 16 vCPUs (AMD EPYC).", "Together these used 30 vCPU-hours and 13 s of an H100.", "These runs were for 6 cuts of its faces together."]}}